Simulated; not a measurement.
{"formula": "Hf6ON2", "space_group": "P-31m", "property": "Bader charges", "method": {"name": "r²SCAN, with Bader's analysis of the density", "program": "our DFT code", "known_error": "In our tests on over 100 crystals, our DFT code's and VASP's mean charges of an element differed by 0.01 e in the median, and by about 0.3 e at most, in perchlorates, where our DFT code's match a calculation with all the electrons."}, "notes": ["A Bader charge is not an oxidation state: in a salt it's usually smaller, and in an alloy it also counts how the atoms share the space.", "Our own script averages the atoms' charges, and gives any maximum of the density on a bond between two like atoms of a non-metal or metalloid to those atoms.", "Electrons between the atoms, as in an electride, count as an atom's unless the density has a maximum there.", "The values leave out spin–orbit coupling."], "structure": {"cell": {"a": 5.575, "c": 5.11}, "sites": [["Hf", "6k", 0.3362, 0, 0.2536], ["O", "1a", 0, 0, 0], ["N", "2d", "1/3", "2/3", 0.5]], "relaxed_in": "r²SCAN", "starting_structure": "a calculated one from the Alexandria database"}, "values": {"mean_charges_e": {"Hf": 0.91, "O": -1.51, "N": -1.96}, "mean_basin_volumes_Å3": {"Hf": 17.4, "O": 10.3, "N": 11.5}}, "ground_state": {"method": "r²SCAN", "program": "our DFT code", "energy_above_hull_meV_per_atom": 44, "magnetic_order": "none"}, "run_times": {"this_property": ["Our DFT code, r²SCAN single point with Bader charges (9 atoms, 768 k-points): 38 s on 4 vCPUs (AMD EPYC)."]}}